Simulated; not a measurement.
{"formula": "K2Ge(IO3)6", "space_group": "R-3", "property": "point defect", "of": {"defect": "Ga on Ge's site"}, "method": {"name": "r²SCAN supercell at one k-point, searched from several starting structures in PBEsol, relaxed in VASP, given its energies by single points in our DFT code, corrected for its size, and set against HSE06's band edges", "program": "VASP 6.6.1 for the supercells' structures, with our DFT code for their energies, our DFT code for the band edges and the permittivity, and pydefect 0.10.1 for the correction", "known_error": "Twenty-four acceptors' levels were 0.26 eV from measured ones on average, and mostly too deep, and localised holes were up to 0.8 eV too deep; formation energies were 0.5 eV off for Schottky and Frenkel pairs, nearly all in halides, and a like calculation of neutral oxygen vacancies was 0.8 eV off. All those tests but the oxygen vacancies' had VASP's energies for the supercells, and not our DFT code's. The cells weren't relaxed again in our DFT code, which would usually change the energies only slightly. A capture's relaxation and emission peak are more sensitive to that."}, "notes": ["Charges from +3 to −1 were calculated, in a supercell of 54 atoms whose images lie 10.0 Å apart. There, at one mean-value k-point, away from Γ, VASP relaxed 16 defect structures with PBEsol, and then, with r²SCAN, the best at each charge that the defect held. A relaxation stops, often at its first step in the second functional, once it is predicted to gain under 4 meV more in the first or 8 meV in the second, and that gain is counted. One that runs out of steps may have up to 50 meV left. The size correction (after Kumagai and Oba) uses a static permittivity of 11.4 to 13.1 by axis.", "Each charge's spin was chosen at a k-point that splits degenerate levels, and in PBEsol unless another came close there, so a higher one may be the true one. Only the nearest neighbours are listed, so longer bonds may be left out. HSE06 often makes so wide a gap too narrow, by a few tenths of an eV or, in the widest, by over 2 eV, so levels may lie further from one edge or both than is given, and one just inside the true gap may be missed. The edges' error also passes into the formation energies of charged states, and of those with a shallow or localised carrier.", "The remaining notes are on the crystal's structure and ground state.", "The gap in r²SCAN is typically 20 to 30% too narrow, by our tests."], "caution": "Some of these results are doubtful; see the notes after them.", "structure": {"cell": {"a": 11.167, "c": 11.394}, "sites": [["K", "6c", 0, 0, 0.3244], ["Ge", "3a", 0, 0, 0], ["I", "18f", 0.0208, 0.4104, 0.7742], ["O", "18f", 0.0532, 0.5716, 0.3611], ["O", "18f", 0.0641, 0.5362, 0.1205], ["O", "18f", 0.0794, 0.1556, 0.1013]], "relaxed_in": "r²SCAN", "starting_structure": "a measured one from the Crystallography Open Database"}, "values": {"host_band_gap_eV": 4.53, "stable_charges": [3, 0, -1], "transition_levels": [{"charges": "+3/0", "above_valence_band_eV": 0.79, "below_conduction_band_eV": 3.74}, {"charges": "0/-1", "above_valence_band_eV": 0.85, "below_conduction_band_eV": 3.68, "kind": "hole localised at the defect"}], "formation_energy_with_fermi_level_at_valence_band_top_eV": {"+3": null, "+2": -0.58, "+1": null, "0": 0.88, "-1": 1.73}, "formation_energy_with_fermi_level_in_mid_gap_eV": -0.54, "growth_for_these_energies": {"chemical_potentials_from_elements_at_0_K_eV": {"Ga": -5.36, "Ge": -5.45}, "in_equilibrium_with": ["solid GeO₂ from the Materials Project", "solid KIO₃ from the Materials Project", "solid K₃Ga(IO₃)₆ (structure by analogy)"]}, "unpaired_electrons": {"+3": 2, "0": 1, "-1": 0}, "capture_of_a_carrier": {"charge_before": 0, "captures": "electron", "zero_phonon_line_eV": 3.68, "relaxation_energy_eV": 1.53, "mean_phonon_energy_meV": 46, "huang_rhys_factor": 33.4, "classical_barrier_to_nonradiative_capture_eV": 0.76, "emission_peak_if_radiative_eV": 2.15, "emission_width_at_300_K_eV": 0.74}}, "ground_state": {"method": "r²SCAN", "program": "our DFT code", "energy_above_hull_meV_per_atom": 0, "magnetic_order": "none"}, "notes_on_the_results": {"notes": ["Aligned by the mean electrostatic potential, HSE06's valence-band top lies 0.61 eV below r²SCAN's, and its conduction-band bottom 0.28 eV above r²SCAN's, whose gap is 3.64 eV with the supercell's settings. These values leave out spin–orbit coupling, which narrows the ground state's gap by 0.05 eV. Unless it is said below, a deep level stays put while those edges move, so its depth changes by that edge's shift.", "The formation energies and levels are from single points in our DFT code with r²SCAN, at the same k-point, on the structures that VASP relaxed: the perfect cell's and the defect's at charges of +3, +2, +1, 0 and −1, and also as the trapped hole distorts it. The elements' energies are our DFT code's too, as the chemical potentials are. The structures, the spins, the orbitals that decide which states count and the relaxation that follows a capture are VASP's. So are r²SCAN's own gap and band edges above, and the energy by which the perfect crystal traps a carrier, which therefore compares only roughly with the energies here.", "The level (+3/0) takes more than one electron at once, but a charge between may be stable, so a negative U isn't shown. At the level (0/−1) the hole is localised on a pair of O that were 2.71 Å apart. Its energy is taken from the orbital that it empties, in the distorted cell with that orbital filled, since r²SCAN would spread it out, and moves with the valence-band top from r²SCAN to HSE06.", "At a charge of −1, it has 6 O at 1.97 Å, where Ge had 6 O at 1.90 Å. At a charge of +3, with two unpaired electrons and 95% of the atoms' spin on two O, it has 4 O at 1.82 to 1.87 Å, where Ge had 6 O at 1.90 Å (of which 2 O are now 2.78 to 2.84 Å away), and lies 0.8 Å off the site, and one O atom has moved 1.3 Å off its site, and two O have formed a bond of 1.23 Å. At a charge of 0 the defect has the localised hole. It is shared by two O, which close from 2.71 to 2.31 Å and hold 47% and 44% of its orbital. Another bond of 2.49 Å, between one I and one O, shortens by 0.21 Å.", "At a charge of +1 it or the atoms near it can rearrange, but the best such structure that was found didn't come out stable: it has 6 O at 1.89 to 2.11 Å, where Ge had 6 O at 1.90 Å, and lies 0.4 Å off the site, and 2 O atoms have moved 0.6 to 0.7 Å off their sites, and two O have formed a bond of 1.53 Å.", "By these energies the crystal can't form from I₂ and O₂ at 1000 K and 1 bar (−1.06 eV for I and −1.10 eV for O), so the growth that needs the least of those gases is taken, whether or not it is the best.", "At a charge of 0 the defect can capture an electron from the conduction-band bottom, which frees 3.68 eV. The atoms then move, by 4.8 amu^½ Å in mass-weighted distance, and give 1.53 eV to phonons, so the emission peaks at 2.15 eV. Of that relaxation, 0.33 eV is the correction for the cell's size, mostly for the ions' polarisation beyond it. The motion and its forces are only those within the cell. By the forces that set off that motion, the phonons' mean energy is 46 meV, and so the Huang–Rhys factor is 33. That makes the band 0.62 eV wide at half its height in the cold, and 0.74 eV at 300 K. The two states' parabolas cross 0.76 eV up, which is the classical barrier to capture without light. Any error in HSE06's gap passes into these energies. Stiff modes rule the phonons' mean energy, so the Huang–Rhys factor is a lower bound. The electron is taken from its band's edge, though by this method it first traps itself in this crystal, by 0.90 eV, which would lower the zero-phonon line by as much. In our tests in GaN, this method's emission peaks were 0.15 to 0.9 eV too low.", "Where this defect's charge is +3, an atom has left its site, or a carrier lies some way off, so the defect has no clear centre. The size correction's point charge is then put at whichever of several places, among the defect's parts, makes the correction largest. One point charge describes so extended a defect only roughly, so that energy and its levels are less sure.", "By this method a hole also traps itself in the perfect crystal, by 0.50 eV, so no more than the rest of its depth binds it to the defect.", "With the Fermi level near enough to the valence-band top, or less than 2.80 eV below the conduction-band bottom, its energy is below zero, so it would form until it had pushed the Fermi level back.", "With two or more holes, this defect may have a lower structure than the search found, since two O atoms can then bond, and not every pair was tried. So the values that this is likeliest to change aren't given, and the others are for the structures that were found.", "At one or more charges, the potentials at the distant atoms, on which the correction for the supercell's size is aligned, disagree among themselves. So that correction is unusually uncertain there, and the values that it's likeliest to spoil aren't given."]}, "run_times": {"this_property": ["Our DFT code, HSE06 single point with band energies (27 atoms, 3×3×3 k-mesh, bands at 2 k-points): 2.0 min on 16 vCPUs (Intel Xeon).", "Our DFT code, r²SCAN single point with band energies (27 atoms, 54 k-points, bands at 4 k-points): 11 s on 16 vCPUs (Intel Xeon).", "Our DFT code, r²SCAN DFPT Γ-point phonons, permittivity and Born charges with their ground state (27 atoms, 3×3×3 k-mesh, further k-points of its own for the field's response): 81 s on 16 vCPUs (Intel Xeon).", "pydefect, finite-size charge corrections, 22 runs: 1 to 5 s each on 4 vCPUs (AMD EPYC), summing to 47 s.", "Our DFT code, r²SCAN single point, 7 runs (54 atoms, 1 k-point): from 14 s to 59 s (spin-polarised, charged cell) on 4 vCPUs (Intel Xeon), summing to 4.9 min.", "Our DFT code, r²SCAN single point with band energies (27 atoms, 54 k-points, bands at 12 k-points): 36 s on 4 vCPUs (Intel Xeon).", "Its runs, timed or not, include those on the perfect crystal, and any on an element, but not those behind its hull of competing phases."]}}